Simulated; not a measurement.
{"formula": "C4H12Cl4N2Pt", "space_group": "Cmce", "property": "orbital make-up of the electronic states", "method": {"name": "r²SCAN+rVV10, with Löwdin's projections of the states", "program": "our DFT code", "known_error": "In our tests on 61 crystals, our DFT code and VASP agreed within 0.05 eV on a centre and 1 point on a share nine times in ten, but another choice of orbitals often changes a share by 10 to 60% of itself, and typically moves a centre by 0.1 eV, or by 0.3 for an early metal's d and 0.7 for a metal's p."}, "notes": ["Our DFT code projects the states on free atoms' orbitals, made orthogonal by Löwdin's method, and our own script averages over energy, so counts and shares are approximate.", "A shell's centre is the mean energy of the middle 80% of its filled states, over all its element's atoms, and its marks are the means around their 10% and 90% points. Its count includes its share of the bonds, so a formally empty shell has one too.", "Energies are from the valence-band top, and states are counted down to −12 eV. A shell may have gaps between its marks, so its centre is a mean and needn't be a level. Weight in a distant band can pull a mark far out, and the centre too.", "The shares of the highest filled and the lowest empty state are means over any states that are degenerate with them. Those within 0.3 eV can differ, since a flatter band nearby can outweigh that state.", "The rest of the states lies in shells that aren't named, such as most elements' outer s, or in no orbital, as between the atoms. Most metals' empty p shells aren't projected on, so their neighbours' counts and shares take in part of that weight.", "These states are calculated without spin–orbit coupling, which would split Pt 5d.", "The remaining notes are on the crystal's structure and ground state.", "In a crystal of molecules, the gap in r²SCAN+rVV10 was typically 35 to 45% narrower than by G₀W₀ in our tests.", "With spin–orbit coupling a gap in r²SCAN+rVV10 is usually too narrow, so it needn't be nearer the real one than the gap without."], "caution": "Some of these results are doubtful; see the notes after them.", "structure": {"cell": {"a": 12.005, "b": 8.531, "c": 10.134}, "sites": [["N", "8f", 0, 0.1175, 0.4001], ["H", "8f", 0, 0.0528, 0.3138], ["H", "8f", 0, 0.2341, 0.3732], ["H", "16g", 0.1046, 0.1659, 0.5604], ["H", "16g", 0.1749, 0.1062, 0.4146], ["Pt", "4a", 0, 0, 0], ["C", "16g", 0.1031, 0.0842, 0.4774], ["Cl", "16g", 0.1347, 0.0484, 0.8429]], "relaxed_in": "r²SCAN+rVV10", "starting_structure": "a measured one from the Crystallography Open Database"}, "values": {"filled_shells": {"N 2p": {"electrons_per_atom": 3.3, "centre_eV": -8.04, "lower_mark_eV": -10.4, "upper_mark_eV": -4.3}, "H 1s": {"electrons_per_atom": 0.6, "centre_eV": -6.35, "lower_mark_eV": -10.2, "upper_mark_eV": -4.2}, "Pt 5d": {"electrons_per_atom": 8.6, "centre_eV": -1.63, "lower_mark_eV": -4.7, "upper_mark_eV": -0.1}, "C 2p": {"electrons_per_atom": 2.8, "centre_eV": -5.96, "lower_mark_eV": -9.1, "upper_mark_eV": -4.1}, "Cl 3p": {"electrons_per_atom": 5.5, "centre_eV": -2.49, "lower_mark_eV": -4.7, "upper_mark_eV": -0.7}}, "shares_within_0.3_eV_of_the_valence_band_top_percent": {"Pt 5d": 59, "Cl 3p": 39, "the rest": 1}, "shares_within_0.3_eV_of_the_conduction_band_bottom_percent": {"Pt 5d": 47, "Cl 3p": 44, "the rest": 8}, "shares_of_the_highest_filled_state_percent": {"Pt 5d": 58, "Cl 3p": 41, "the rest": 1}, "shares_of_the_lowest_empty_state_percent": {"Pt 5d": 49, "Cl 3p": 42, "C 2p": 1, "the rest": 8}}, "ground_state": {"method": "r²SCAN+rVV10", "program": "our DFT code", "energy_above_hull_meV_per_atom": 103, "magnetic_order": "none"}, "notes_on_the_results": {"notes": ["What a shell has below the lowest energy that is counted, as in the 2s bands of N, O and F, is left out, so its count can be short. That limit may run through a band here, so the marks and centres of N 2p and H 1s may depend on it."]}, "run_times": {"this_property": ["Our DFT code, r²SCAN+rVV10 single point with density of states (46 atoms, 48 k-points, 384-point k-mesh for the density of states): 44 s on 16 vCPUs (AMD EPYC)."]}}